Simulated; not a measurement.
{"formula": "Ba2AmS6", "space_group": "P4_2/nmc", "property": "effective masses", "method": {"name": "r²SCAN+rVV10 without spin–orbit coupling or phonons, as the bare bands' conductivity masses, averaged over each edge's carriers at 300 K", "program": "The DFT code and BoltzTraP2 26.3.1", "known_error": "We have no test on magnets or on bands as narrow as its electrons', whose masses depend strongly on the functional, and whose real carriers often hop as small polarons."}, "notes": ["A carrier's mass is the harmonic mean over directions.", "The distance to the next band is the least at one k-point, among the states within 0.1 eV of the edge.", "A density-of-states mass is that of one band with both spins which would hold as many carriers.", "The moments are held in their order, which a real crystal may have lost at 300 K. Another order, even of nearly the same energy, can halve or double a heavy mass.", "Values are capped at 50 mₑ. A heavier mass is only rough, and the interpolation's noise can make it far too light.", "In reality an actinide's 5f bands are much changed by spin–orbit coupling and by correlation, which are left out, so the figures for any edge that is made of them are only a rough guide.", "Coordinates of k are in the reciprocal axes of the conventional cell.", "The remaining notes are on the crystal's structure and ground state.", "Nearly all the compounds of Am from which the hull is built are copies of like elements' compounds, so a missing competing phase is likelier than usual.", "A partly filled 5f shell has several states in r²SCAN, and a calculation can end in one that is up to 0.1 eV per atom above the lowest, with another gap and another ranking of the magnetic orders. In our tests against measurement, r²SCAN bound trivalent americium too weakly, by about 0.8 eV for each Am atom, and tetravalent by 0.4. So it can make americium divalent where it really isn't.", "The ground state's moments on americium are the spins alone, without the orbital moments that spin–orbit coupling brings. In trivalent americium, the usual kind, the orbital moment cancels the spin, so americium may really have no moment.", "r²SCAN puts the filled 5f levels of americium too high and the empty ones too low, so the real gap may be much wider than r²SCAN's.", "The ground state's two gaps alone don't show whether spin–orbit coupling has inverted the bands.", "r²SCAN+rVV10 can choose the wrong magnetic order, or give one to a crystal that really has none."], "caution": "Some of these results are doubtful; see the notes after them.", "values": {"electron_mass_mₑ": 4.6, "electron_masses_by_direction_mₑ": {"in the ab plane": 3.6, "along c": 9.6}, "electron_density_of_states_mass_mₑ": 7.3, "effective_density_of_conduction_states_at_300_K_per_cm3": 4.9e+20, "conduction_bottom_at": "near k = (0.25, 0.21, 0)", "distance_to_the_next_conduction_band_of_its_spin_eV": 0.0, "distance_to_the_conduction_bottom_of_the_other_spin_eV": 1.26, "hole_mass_mₑ": 1.1, "hole_masses_by_direction_mₑ": {"in the ab plane": 0.73, "along c": "over 50"}, "hole_density_of_states_mass_mₑ": 2.5, "effective_density_of_valence_states_at_300_K_per_cm3": 9.7e+19, "valence_top_at": "near k = (0.38, 0, 0.33)", "distance_to_the_next_valence_band_of_its_spin_eV": 0.0, "distance_to_the_valence_top_of_the_other_spin_eV": 0.17}, "structure": {"origin_choice": 2, "cell": {"a": 5.423, "c": 15.794}, "sites": [["Ba", "4c", 0.75, 0.25, 0.1183], ["Am", "2a", 0.75, 0.25, 0.75], ["S", "4d", 0.25, 0.25, 0.2311], ["S", "8g", 0.25, 0.5594, 0.4184]], "relaxed_in": "r²SCAN+rVV10", "starting_structure": "a guess, made by putting other elements into another crystal's structure, with its cell estimated from like compounds, by learned potentials and a fit to DFT's volumes"}, "ground_state": {"method": "r²SCAN+rVV10", "program": "dft", "energy_above_hull_meV_per_atom": 23, "magnetic_order": "ferromagnetic"}, "notes_on_the_results": {"notes": ["Holes, whose edge lies at a point near k = (0.38, 0, 0.33): 0.73 mₑ in the ab plane and 390 along c, with a harmonic mean of 1.10. Their density-of-states mass, that of one band with both spins which would hold as many carriers as all their valleys do, is 2.47 mₑ. At the edge's own wavevector, the next band of its spin lies 0.29 eV lower. Among the states within 0.1 eV of the edge, that vertical distance falls to zero. The other spin's edge lies about 0.17 eV lower.", "The gap of these bands, 0.19 eV, is well under HSE06's, 0.81, so their edges may be other states than the real ones, or have other shapes."]}, "run_times": {"this_property": ["r²SCAN+rVV10 single point with band energies, 7 runs (18 atoms, 100 k-points, spin-polarised): from 45 s (bands at 2 k-points) to 3.0 min (bands at 320 k-points) on 16 vCPUs, summing to 14 min.", "BoltzTraP2, band interpolation and Boltzmann transport (18 atoms, 12 bands, 491 irreducible k-points): 10 s on 4 vCPUs (Intel Xeon).", "Together these used 3.8 vCPU-hours."]}}